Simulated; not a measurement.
{"material": "amorphous SiO₂/largely crystalline HfO₂ with an oxide layer of 75% Mo and 25% V", "family": "dipole layers between amorphous silica and largely crystalline hafnia", "design": {"dopant": "V", "codopant": "Mo", "share": 75}, "added_cations_1e14_per_cm2": {"Mo": 5.44, "V": 1.81}, "method": "Learned potentials made this structure. NEP89 quenched the two films, and PET-MAD relaxed them, and then, with every mass set to 25 u, melted the middle of the stack at 5000 K, held it at 3200 K for 4.5 ps, cooled it to 1400 K in 9 ps and then to 100 K, and relaxed it. r²SCAN at 500 eV (PAW, Γ point, dipole correction) then relaxed it for up to 12 steps, towards 0.12 eV/Å. Atoms tagged 0 stayed where the potentials put them, and those tagged 2 moved as one body. The undoped stacks' and crystalline oxides' values were calculated beforehand in the DFT code, with the same PAW files. A threshold shift is the vacuum step of a blank, which is the same stack with a layer of HfO₂, less this stack's.", "check_against_measurements": "This method missed its check: for six elements, differences between mean shifts were 0.32 V off, where 0.25 was allowed and predicting no change gives 0.44. That supports a large change's direction, and not its size. The other quantities are unchecked. No measured shift was compared for Mo. No measured shift was compared for V.", "limits": "There is no silicon channel, gate metal or fixed charge, and the layer was put at the interface by hand. The potentials have no explicit long-range electrostatics. PET-MAD's energies favour large dipoles more than r²SCAN's do, so it probably exaggerates differences between layers. The slab's free faces can set its gap. The melt's height is fixed by an assumed volume for each oxide, which the added thickness mostly repeats.", "note": "This is one small glass. Its step scatters from glass to glass by 0.6 to 1.2 V, depending on the layer, so only the mean of many is a prediction. A state's shares are as the DFT code divides it among the atoms, and another division would give other shares.", "zero_of_the_shifts": "The blank only adds HfO₂ to HfO₂, which should shift nothing, yet its vacuum step lies 0.26 ± 0.05 V from that of the stack with no layer, for an unknown cause. So the zero of these shifts is unsure by about that much, and those from the blank were mostly more negative than the measured ones. This layer's mean shift is negative from the blank and positive from the stack with no layer, so the calculation doesn't show which way it moves a threshold.", "threshold_shift_of_all_cells_V": {"mean": -0.216, "standard_error": 0.086, "cells": 121, "mean_from_the_stack_with_no_layer": 0.033}, "r2SCAN": {"vacuum_step_hafnia_less_silica_eV": -0.677, "slab_gap_eV": 1.675, "highest_filled_state_shares": {"O": 0.96, "Si": 0.0, "Hf": 0.04, "V": 0.0, "Mo": 0.0}, "lowest_empty_state_shares": {"O": 0.37, "Si": 0.0, "Hf": 0.01, "V": 0.02, "Mo": 0.59}, "threshold_shift_V": -0.59, "largest_force_left_eV_per_angstrom": 0.119, "dopants": {"Mo": {"effective_coordination_number": 4.24, "oxygen_bond_angstrom": 1.816, "share_of_its_oxygens_on_Si": 0.12, "share_of_its_oxygens_on_Hf": 0.54}, "V": {"effective_coordination_number": 3.71, "oxygen_bond_angstrom": 1.732, "share_of_its_oxygens_on_Si": 0.0, "share_of_its_oxygens_on_Hf": 0.78}}, "Si_O_Si_bridges": 46, "oxygens_on_one_Si": 4, "O_O_bonds": 0}, "structure_from_the_learned_potentials": {"cell_angstrom": [10.5, 10.5, 31.0], "elements": "O O Si O O O O O O Si Si O Si Si Si O O O Si O O O Si O O O Si Si O O Si O O O Si O Si O O Si O O O O O Si O Si O Si Si O O Si Si Si O O O O O Si O O O O Si Si O O O O Hf O O Hf Hf O O Hf O O O Hf O O O O O O O O O Hf O O O Hf Hf O O Hf O Hf O O Hf O Hf O Hf O O O Hf O Hf Hf O O O O O Hf Hf O Hf Hf Hf Hf O O O O O O Hf O O O O Hf O O O O O V O Mo O O Mo O Mo O O O V O O O Mo O Mo Mo O O O O O O O O O", "tags": "0111101110000010111110111110000101101110001000100110001101101110110101012112212111112221121122221122211112222121211112222211211211111122112222221111111111111111111111111111111", "positions_angstrom": [[4.499, 5.243, 8.238], [1.755, 2.345, 9.979], [6.48, 4.214, 11.7], [6.83, 8.005, 12.927], [0.797, 6.157, 13.183], [5.368, 9.921, 8.068], [6.632, 5.236, 12.966], [0.162, 10.175, 11.226], [0.096, 5.716, 10.605], [0.792, 3.009, 8.888], [7.914, 2.068, 6.614], [8.447, 5.785, 8.747], [2.76, 0.124, 5.874], [0.438, 2.083, 6.103], [9.215, 6.426, 10.048], [2.792, 8.955, 5.46], [9.994, 3.957, 12.325], [9.671, 7.998, 9.858], [9.23, 3.132, 11.138], [8.148, 6.479, 11.265], [9.881, 8.224, 12.546], [0.823, 3.657, 5.719], [4.158, 8.118, 10.718], [5.909, 1.193, 10.054], [8.062, 9.587, 11.214], [9.156, 1.64, 11.702], [2.748, 2.956, 11.091], [3.788, 9.513, 8.261], [1.086, 4.467, 8.169], [6.609, 2.054, 5.609], [2.963, 7.455, 6.291], [3.692, 6.644, 10.246], [4.731, 3.863, 5.984], [5.869, 2.803, 12.208], [4.39, 5.243, 9.815], [4.02, 1.155, 5.455], [0.656, 5.045, 12.008], [10.476, 7.921, 15.119], [5.749, 8.425, 10.635], [8.201, 5.135, 7.29], [9.337, 1.757, 5.861], [6.716, 5.608, 6.721], [7.412, 4.753, 19.685], [8.079, 3.522, 7.318], [2.84, 0.066, 7.493], [6.01, 0.874, 8.483], [5.78, 5.151, 10.594], [5.057, 2.26, 6.141], [9.622, 5.495, 6.52], [10.433, 0.856, 12.313], [5.306, 1.417, 11.556], [3.342, 8.028, 7.768], [1.396, 0.926, 5.413], [5.08, 5.308, 6.709], [10.144, 7.192, 13.751], [7.574, 6.555, 12.784], [7.493, 1.018, 7.804], [2.047, 4.214, 11.912], [1.468, 3.658, 14.889], [1.676, 6.366, 6.308], [3.722, 3.848, 10.166], [6.612, 9.179, 11.798], [9.889, 3.167, 9.67], [4.261, 6.503, 5.91], [3.485, 9.332, 9.871], [7.806, 3.778, 10.918], [0.707, 5.04, 6.657], [9.568, 8.973, 11.16], [0.707, 1.94, 7.685], [3.698, 1.722, 11.625], [5.08, 1.998, 7.754], [5.791, 0.026, 12.302], [9.026, 4.491, 24.048], [5.776, 9.865, 21.837], [4.179, 5.273, 17.241], [3.775, 1.904, 25.153], [7.275, 1.905, 25.155], [5.498, 0.422, 17.0], [5.524, 5.854, 25.528], [7.339, 0.698, 21.457], [7.228, 7.751, 20.964], [1.795, 9.783, 21.894], [9.673, 5.76, 17.039], [0.456, 0.756, 21.37], [0.271, 8.628, 23.772], [9.028, 3.049, 25.577], [3.774, 8.627, 23.769], [3.629, 7.678, 21.322], [10.148, 2.124, 15.994], [3.779, 5.905, 23.569], [3.887, 3.191, 15.702], [2.188, 1.01, 15.234], [7.269, 8.626, 23.77], [9.019, 9.74, 24.055], [7.273, 5.907, 23.569], [9.02, 0.605, 25.527], [9.223, 1.933, 21.384], [1.804, 8.45, 20.302], [5.522, 9.744, 24.058], [7.279, 3.377, 23.761], [2.024, 3.047, 25.571], [0.318, 5.581, 21.398], [10.362, 1.831, 18.844], [5.209, 8.564, 20.388], [3.412, 9.36, 19.459], [0.275, 5.908, 23.568], [5.527, 4.493, 24.046], [5.523, 0.608, 25.534], [0.272, 7.15, 25.158], [8.991, 9.924, 21.943], [3.773, 7.151, 25.158], [7.845, 10.366, 19.636], [9.019, 8.295, 25.582], [5.388, 0.283, 19.395], [8.976, 8.775, 20.227], [5.06, 7.905, 14.979], [5.589, 4.732, 18.668], [0.273, 1.904, 25.152], [2.022, 5.852, 25.524], [3.777, 3.376, 23.759], [2.023, 0.605, 25.525], [0.271, 0.656, 23.568], [3.165, 1.682, 18.435], [0.888, 5.794, 18.19], [7.269, 7.151, 25.159], [5.485, 4.798, 21.968], [1.335, 8.424, 16.458], [2.022, 9.739, 24.053], [7.115, 5.813, 21.393], [3.703, 5.652, 21.318], [8.931, 4.82, 21.84], [3.824, 4.03, 19.76], [2.025, 4.693, 21.981], [3.51, 5.642, 14.476], [3.781, 0.656, 23.57], [2.023, 8.294, 25.58], [8.816, 3.202, 19.875], [0.169, 10.156, 17.027], [7.27, 0.657, 23.571], [0.275, 3.377, 23.757], [5.52, 8.298, 25.587], [2.027, 4.491, 24.046], [9.023, 5.854, 25.526], [5.526, 3.051, 25.573], [10.338, 4.636, 19.635], [1.951, 6.251, 20.018], [1.849, 6.353, 16.501], [4.421, 9.769, 17.907], [5.294, 6.317, 19.974], [3.759, 7.428, 14.049], [3.813, 8.093, 12.318], [10.168, 0.614, 13.901], [8.127, 6.717, 17.131], [0.23, 9.861, 19.924], [1.004, 1.957, 14.546], [6.899, 2.223, 20.273], [1.695, 2.208, 20.597], [8.461, 7.651, 18.613], [2.522, 2.894, 19.214], [6.706, 5.62, 17.212], [3.147, 9.339, 16.892], [5.706, 2.781, 18.008], [3.052, 4.601, 16.045], [0.95, 7.865, 18.364], [6.576, 1.234, 18.31], [9.66, 1.076, 17.364], [1.924, 4.011, 17.761], [5.434, 8.474, 18.233], [7.842, 7.838, 15.925], [8.752, 6.354, 13.869], [2.436, 8.375, 14.629], [1.268, 1.811, 12.604], [7.992, 0.343, 17.129], [10.4, 7.476, 21.029], [8.18, 2.448, 18.116]]}, "structure_after_r2SCAN": {"cell_angstrom": [10.5, 10.5, 31.0], "elements": "O O Si O O O O O O Si Si O Si Si Si O O O Si O O O Si O O O Si Si O O Si O O O Si O Si O O Si O O O O O Si O Si O Si Si O O Si Si Si O O O O O Si O O O O Si Si O O O O Hf O O Hf Hf O O Hf O O O Hf O O O O O O O O O Hf O O O Hf Hf O O Hf O Hf O O Hf O Hf O Hf O O O Hf O Hf Hf O O O O O Hf Hf O Hf Hf Hf Hf O O O O O O Hf O O O O Hf O O O O O V O Mo O O Mo O Mo O O O V O O O Mo O Mo Mo O O O O O O O O O", "tags": "0111101110000010111110111110000101101110001000100110001101101110110101012112212111112221121122221122211112222121211112222211211211111122112222221111111111111111111111111111111", "positions_angstrom": [[4.499, 5.243, 8.238], [1.723, 2.322, 9.996], [6.444, 4.176, 11.691], [6.788, 7.959, 12.978], [0.778, 6.098, 13.209], [5.368, 9.921, 8.068], [6.559, 5.199, 12.954], [0.108, 10.138, 11.271], [0.061, 5.704, 10.634], [0.792, 3.009, 8.888], [7.914, 2.068, 6.614], [8.447, 5.785, 8.747], [2.76, 0.124, 5.874], [0.438, 2.083, 6.103], [9.185, 6.416, 10.064], [2.792, 8.955, 5.46], [9.959, 3.914, 12.31], [9.643, 7.983, 9.891], [9.198, 3.102, 11.114], [8.079, 6.47, 11.248], [9.863, 8.172, 12.588], [0.823, 3.657, 5.719], [4.07, 8.094, 10.757], [5.887, 1.169, 10.058], [8.01, 9.528, 11.268], [9.105, 1.612, 11.671], [2.74, 2.946, 11.076], [3.788, 9.513, 8.261], [1.086, 4.467, 8.169], [6.609, 2.054, 5.609], [2.963, 7.455, 6.291], [3.642, 6.624, 10.238], [4.731, 3.863, 5.984], [5.838, 2.766, 12.199], [4.36, 5.238, 9.808], [4.02, 1.155, 5.455], [0.622, 4.999, 12.018], [10.302, 7.752, 15.194], [5.668, 8.371, 10.717], [8.201, 5.135, 7.29], [9.337, 1.757, 5.861], [6.716, 5.608, 6.721], [7.176, 4.395, 19.818], [8.079, 3.522, 7.318], [2.84, 0.066, 7.493], [6.01, 0.874, 8.483], [5.74, 5.115, 10.592], [5.057, 2.26, 6.141], [9.622, 5.495, 6.52], [10.333, 0.809, 12.356], [5.272, 1.379, 11.558], [3.342, 8.028, 7.768], [1.396, 0.926, 5.413], [5.08, 5.308, 6.709], [10.083, 7.098, 13.767], [7.514, 6.507, 12.774], [7.493, 1.018, 7.804], [2.015, 4.159, 11.934], [1.258, 3.517, 15.035], [1.676, 6.366, 6.308], [3.674, 3.845, 10.133], [6.557, 9.131, 11.852], [9.878, 3.166, 9.656], [4.261, 6.503, 5.91], [3.462, 9.324, 9.874], [7.775, 3.758, 10.908], [0.707, 5.04, 6.657], [9.526, 8.931, 11.209], [0.707, 1.94, 7.685], [3.664, 1.706, 11.619], [5.08, 1.998, 7.754], [5.74, -0.006, 12.315], [8.777, 4.114, 24.165], [5.548, 9.477, 21.94], [3.948, 5.064, 17.431], [3.525, 1.527, 25.271], [7.025, 1.528, 25.273], [5.286, 0.069, 17.128], [5.274, 5.476, 25.646], [7.095, 0.336, 21.573], [7.033, 7.386, 21.031], [1.556, 9.408, 22.016], [9.444, 5.458, 17.167], [0.226, 0.393, 21.516], [0.021, 8.25, 23.889], [8.778, 2.671, 25.695], [3.525, 8.249, 23.886], [3.395, 7.319, 21.44], [9.896, 1.871, 16.056], [3.529, 5.528, 23.687], [3.738, 3.092, 15.721], [1.979, 0.866, 15.378], [7.019, 8.248, 23.888], [8.77, 9.362, 24.172], [7.023, 5.529, 23.687], [8.771, 0.228, 25.645], [8.999, 1.564, 21.471], [1.574, 8.112, 20.417], [5.273, 9.366, 24.175], [7.03, 2.999, 23.879], [1.774, 2.669, 25.689], [0.069, 5.248, 21.519], [10.206, 1.62, 18.872], [4.964, 8.195, 20.494], [3.188, 8.995, 19.567], [0.026, 5.53, 23.686], [5.278, 4.116, 24.164], [5.274, 0.231, 25.652], [0.022, 6.773, 25.275], [8.74, 9.559, 22.046], [3.524, 6.774, 25.275], [7.631, 10.057, 19.736], [8.769, 7.917, 25.7], [5.173, -0.116, 19.501], [8.749, 8.439, 20.308], [4.865, 7.88, 14.961], [5.353, 4.381, 18.806], [0.024, 1.526, 25.269], [1.773, 5.474, 25.642], [3.528, 2.998, 23.877], [1.773, 0.227, 25.642], [0.021, 0.279, 23.686], [2.927, 1.377, 18.52], [0.662, 5.486, 18.311], [7.02, 6.773, 25.276], [5.243, 4.433, 22.077], [1.109, 8.175, 16.604], [1.773, 9.361, 24.17], [6.877, 5.462, 21.517], [3.457, 5.293, 21.449], [8.694, 4.446, 21.952], [3.563, 3.682, 19.868], [1.772, 4.34, 22.091], [3.364, 5.57, 14.636], [3.531, 0.279, 23.688], [1.773, 7.917, 25.698], [8.6, 2.871, 20.009], [-0.078, 9.892, 17.144], [7.021, 0.279, 23.689], [0.026, 2.999, 23.875], [5.27, 7.92, 25.704], [1.777, 4.113, 24.164], [8.774, 5.476, 25.644], [5.276, 2.673, 25.69], [10.105, 4.315, 19.742], [1.703, 5.926, 20.142], [1.608, 6.105, 16.602], [4.223, 9.418, 18.026], [5.077, 5.969, 20.12], [3.552, 7.337, 14.086], [3.638, 8.019, 12.342], [9.968, 0.525, 13.91], [7.882, 6.384, 17.21], [0.002, 9.553, 20.041], [0.813, 1.819, 14.664], [6.662, 1.86, 20.376], [1.464, 1.837, 20.704], [8.175, 7.451, 18.608], [2.246, 2.563, 19.305], [6.484, 5.261, 17.358], [2.912, 9.061, 17.012], [5.521, 2.442, 18.127], [2.867, 4.456, 16.159], [0.69, 7.558, 18.484], [6.367, 0.888, 18.43], [9.428, 0.839, 17.442], [1.727, 3.745, 17.849], [5.188, 8.084, 18.305], [7.592, 7.376, 15.893], [8.721, 6.223, 13.796], [2.222, 8.228, 14.722], [1.161, 1.725, 12.747], [7.754, 0.073, 17.209], [10.142, 7.132, 21.117], [7.974, 2.114, 18.247]]}, "run_times": ["melt and quench of 2 cells with the learned potential PET-MAD, 64 runs (175 atoms): 3,344 to 6,126 s each on 4 vCPUs (AMD EPYC, Intel Xeon).", "r²SCAN relaxation, 128 runs (175 atoms): 108 to 1,922 s each on 16 vCPUs (AMD EPYC, Intel Xeon).", "HSE06 single point, 3 runs (175 atoms): 608 to 1,364 s each on 16 vCPUs (AMD EPYC, Intel Xeon)."]}